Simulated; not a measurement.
{"formula": "LiCaWF8", "space_group": "I-4", "property": "refractive index and optical absorption", "method": {"name": "r²SCAN+U by independent particles, moved to HSE06's gap, without excitons, local fields, phonons or spin–orbit coupling", "program": "dft", "known_error": "We have no test on magnets, and in our tests on 54 other crystals with direct gaps over 1.2 eV, it missed the refractive index measured below the gap by 3% on average."}, "notes": ["In a magnet one shift for all transitions is crude, and those within an ion's own shell, which colour many such crystals, are missing. If p, d or f levels of W form a band edge, spin–orbit coupling mixes them, which can brighten a weak or forbidden transition, though not one that parity forbids, and can shrink the spread between polarisations.", "Spin–orbit coupling, which is left out, may change the gap and this spectrum.", "The onsets share the error of HSE06's gap. In our one test on a magnet of a 4d or 5d metal HSE06's gap was about 2 eV wider than the measured one, and in 44 magnetic insulators of 3d metals it missed by 0.7 eV on average.", "Coordinates of k are in the reciprocal axes of the conventional cell.", "The remaining notes are on the crystal's structure and ground state.", "The gap in r²SCAN+U may be too narrow, but a U on Mo or W can also open a gap in a crystal that is really a metal.", "The magnetic orders were compared without spin–orbit coupling, which is strong on W, and can change which is lowest.", "r²SCAN+U can choose the wrong magnetic order, or give one to a crystal that really has none.", "A U can give moments to a compound with one d electron that really has none, as it does the metal SrVO₃, and VO₂, whose ions really pair."], "caution": "The crystal's structure or ground state is in some doubt; see the notes after the results.", "structure": {"cell": {"a": 5.066, "c": 10.379}, "sites": [["Li", "2a", 0, 0, 0], ["Ca", "2c", 0, 0.5, 0.25], ["W", "2b", 0, 0, 0.5], ["F", "8g", 0.1403, 0.193, 0.6496], ["F", "8g", 0.1877, 0.7137, 0.069]], "relaxed_in": "r²SCAN+U (U = 3 eV on W)", "starting_structure": "a calculated one, made by putting other elements into a structure from the Materials Project or the Crystallography Open Database and relaxing it with the learned potential PET-OMat"}, "values": {"refractive_index_at_long_wavelengths": 1.58, "electronic_permittivity": 2.5, "refractive_index_at_589_nm": 1.6, "refractive_index_at_589_nm_by_polarisation": {"across c": 1.58, "along c": 1.63}, "birefringence_at_long_wavelengths": 0.051, "birefringence_at_589_nm": 0.054, "abbe_number": 55, "onset_of_direct_absorption_at_1_per_μm_eV": 6.15, "onset_above_band_gap_eV": 2.67, "onset_of_direct_absorption_at_10_per_μm_eV": 6.91, "direct_absorption_at_589_nm_per_μm": 0, "efficiency_of_an_ideal_solar_cell_0.5_μm_thick_by_direct_absorption_percent": 0.1}, "ground_state": {"method": "r²SCAN+U", "program": "dft", "energy_above_hull_meV_per_atom": 14, "magnetic_order": "ferromagnetic", "kind_of_order_is_decided_in_this_method": false}, "notes_on_the_results": {"notes": ["Every transition is moved up by 0.11 eV, which makes the least direct gap 3.49 eV, as in HSE06. The band gap in HSE06 is 3.47 eV, and without a phonon or the flip of a spin nothing is absorbed between the two.", "The transition across r²SCAN+U's least direct gap, at the zone-boundary point k = (0.5, 0.5, 0), is forbidden or nearly so: its Kane energy 2|p|²/m is under 0.01 eV. No transition at that point up to 3.0 eV higher has a mean Kane energy of 1 eV.", "Direct absorption that is under 1 per μm, but can still matter in a thick piece, begins at the least direct gap of 3.49 eV.", "Some polarisation reaches 1 per μm at 5.10 eV, and each has done so by 6.11 eV. But they don't all reach it at once until 6.39 eV. By axis, it is first reached at 6.11 eV across c and 5.10 eV along c.", "Up to 10 eV, the mean ε₂, smoothed by 0.1 eV, has a peak of 2.9 at 8.7 eV.", "The remaining notes are on the crystal's structure and ground state.", "The magnetic order is undecided, since the lowest states are too close to rank with confidence."]}, "run_times": {"this_property": ["HSE06 single point, 2 runs (11 atoms, 4×4×4 k-mesh, spin-polarised): 19 to 32 s each on 16 vCPUs (Intel Xeon).", "PBEsol+U single point, 2 runs (11 atoms, 16 k-points, spin-polarised): 6 s each on 4 vCPUs (Intel Xeon).", "PBEsol+U search for the lowest filling of the orbitals (11 atoms, 16 k-points, spin-polarised, light settings): 10 s on 4 vCPUs (Intel Xeon).", "r²SCAN+U single point with independent-particle optics (11 atoms, 288 k-points, 144-point k-mesh for the optics, 83 bands, k·p interpolation between the k-points, spin-polarised): 2.0 min on 4 vCPUs (Intel Xeon).", "r²SCAN+U single point with independent-particle optics (11 atoms, 288 k-points, 1 k-point for the optics, 28 empty bands, spin-polarised): 1.8 min on 4 vCPUs (Intel Xeon).", "Together these used 30 vCPU-minutes."]}}